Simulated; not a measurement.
{"formula": "NiHfF6", "space_group": "Fm-3m", "property": "surface energy and band edges", "of": {"face": "(1 0 0)", "termination": "half a plane of F, with NiHfF4 at 2.00 Å beneath it as cut"}, "method": {"name": "r²SCAN+U (U = 2.4 eV on Ni) on a slab, with HSE06 for the band edges that are marked so", "program": "dft", "known_error": "Magnets with a gap are untested, and on ten faces of other crystals ionisation energies were on average 0.8 eV too low in r²SCAN and 0.4 eV off in HSE06, and up to 1.7 and 1.1 too low. No slab in those tests had a U."}, "notes": ["The slab was started in the crystal's magnetic order, and no other was tried at the face.", "The band edges are the crystal's own, and leave out the face's states in the gap.", "The moments are sizes, for each element's outermost atoms, however deep those lie. Each is within a sphere whose radius is about 0.4 of its atom's shortest bond, so a change in that bond at the face changes the value by that alone.", "The cut leaves half of one plane on each side, and a face that ends in a whole plane can have very different values.", "The cut breaks 6.3 Ni–F (2.00 Å) bonds per nm², for the two new faces together.", "With a U, the d or f electrons at a face may have several states, and no other was sought.", "The slab is bare and stoichiometric. A learned potential (PET-OMat) chose its cut and starting positions, from which r²SCAN+U relaxed it, with its middle held. A reconstruction may have been missed.", "The values leave out spin–orbit coupling.", "The remaining notes are on the crystal's structure and ground state.", "In our tests on five chlorides and bromides, the gap in r²SCAN with a U was up to 1.5 eV too narrow. We have tested no fluoride, whose gap may be several eV too narrow.", "r²SCAN+U can choose the wrong magnetic order, or give one to a crystal that really has none."], "values": {"surface_energy_J_per_m2": 0.43, "ionisation_energy_eV": 9.37, "electron_affinity_eV": 3.79, "ionisation_energy_hse06_eV": 9.96, "electron_affinity_hse06_eV": 3.29, "gap_at_face_eV": 4.6, "empty_surface_states_below_conduction_bottom_eV": 0.98, "tensile_surface_stress_averaged_over_directions_N_per_m": 0.8, "outer_atoms_move_out_from_slab_middle_A": {"F": 0.01}, "moment_within_spheres_of_topmost_atoms_μB": {"Ni": 1.74}, "their_moment_within_spheres_in_the_crystal_μB": {"Ni": 1.77}}, "structure": {"cell": {"a": 7.986}, "sites": [["Ni", "4a", 0, 0, 0], ["Hf", "4b", 0.5, 0.5, 0.5], ["F", "24e", 0.2498, 0, 0]], "relaxed_in": "r²SCAN+U (U = 2.4 eV on Ni)", "starting_structure": "a calculated one from the Open Quantum Materials Database", "slab": {"atoms": 80, "thickness_A": 20.0, "surface_cell": {"a": 5.65, "b": 11.29, "gamma": 90.0}}}, "ground_state": {"method": "r²SCAN+U", "program": "dft", "energy_above_hull_meV_per_atom": 19, "magnetic_order": "antiferromagnetic"}, "run_times": {"this_property": ["The learned potential PET-OMat, first guess at the structure, which DFT may not use (16 atoms): 10 s on 4 vCPUs (AMD EPYC).", "The learned potential PET-OMat, screening and relaxations of candidate slabs, 5 runs: from 11 s (at most 96 atoms) to 8.4 min (at most 96 atoms, 6 faces) on 16 vCPUs (AMD EPYC), summing to 22 min.", "r²SCAN+U relaxation in a fixed cell, 6 runs (spin-polarised, cell with vacuum): from 25 s (48 atoms, 6 k-points, 4 steps) to 22 min (192 atoms, 2 k-points, 23 steps) on 16 vCPUs, summing to 45 min.", "r²SCAN+U single point, 9 runs (spin-polarised): from 14 s (48 atoms, 6 k-points, cell with vacuum) to 6.2 min (192 atoms, 4 k-points, cell with vacuum) on 16 vCPUs, summing to 23 min.", "r²SCAN+U single point, 2 runs (16 atoms, spin-polarised): 55 s (56 k-points) and 84 s (84 k-points) on 4 vCPUs (Intel Xeon).", "r²SCAN+U single point with band energies, 3 runs (spin-polarised, cell with vacuum): from 94 s (80 atoms, 8 k-points, bands at 18 k-points) to 20 min (192 atoms, 4 k-points, bands at 14 k-points) on 16 vCPUs, summing to 34 min.", "r²SCAN+U single point with band energies, 2 runs (16 atoms, bands at 1 k-point, spin-polarised): 16 s (25 k-points) and 20 s (32 k-points) on 4 vCPUs (Intel Xeon).", "HSE06 single point with band energies (16 atoms, 25 k-points, bands at 4 k-points, spin-polarised): 34 s on 16 vCPUs (Intel Xeon).", "HSE06 single point, 2 runs (spin-polarised, cell with vacuum): 8.2 min (48 atoms, 6 k-points) and 12 min (96 atoms, 2 k-points) on 16 vCPUs (Intel Xeon).", "Together these used 39 vCPU-hours.", "These runs were for 3 cuts of its faces together."]}}